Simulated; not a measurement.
{"formula": "AcAg(SeO3)2", "space_group": "R-3", "property": "band gap", "method": {"name": "HSE06, without phonons or spin–orbit coupling, but for the values that name the coupling", "program": "dft", "known_error": "In our tests on crystals other than halides to which it gave 4 to 6 eV, HSE06 missed 14 measured band gaps by 0.4 eV on average, nearly always too narrow, and 28 edges of absorption by as much, either way."}, "notes": ["HSE06's band edges were sought on its k-mesh, at points where the ground state's bands lie at or near their edges, and where its own levels pointed to a narrower gap. So a place that symmetry doesn't fix is usually taken from those bands, and is only rough.", "The change that spin–orbit coupling makes to the gap is from HSE06 made self-consistent with it.", "Coordinates of k are in the reciprocal axes of the conventional cell."], "values": {"band_gap_eV": 5.14, "gap_type": "indirect", "valence_top_at": "zone-boundary point k = (0.5, 0, 0.5)", "conduction_bottom_at": "near k = (0.56, −0.29, 0.97)", "least_direct_gap_eV": 5.26, "least_direct_gap_at": "near k = (0.54, −0.19, 1.14)", "band_gap_with_spin_orbit_eV": 5.1, "least_direct_gap_with_spin_orbit_eV": 5.23}, "structure": {"cell": {"a": 5.457, "c": 19.204}, "sites": [["Ag", "3a", 0, 0, 0], ["Ac", "3b", 0, 0, 0.5], ["Se", "6c", 0, 0, 0.2841], ["O", "18f", 0.0161, 0.289, 0.7544]], "relaxed_in": "r²SCAN", "starting_structure": "a calculated one from the Alexandria database"}, "ground_state": {"method": "r²SCAN", "program": "dft", "energy_above_hull_meV_per_atom": 77, "band_gap_eV": 3.95, "band_gap_with_spin_orbit_eV": 3.91, "magnetic_order": "none"}, "run_times": {"this_property": ["HSE06 single point with band energies, 2 runs (10 atoms): 15 s (25 k-points, bands at 3 k-points) and 27 s (36 k-points, bands at 5 k-points) on 16 vCPUs (Intel Xeon).", "HSE06+SOC single point with band energies (10 atoms, 25 k-points, bands at 3 k-points): 4.7 min on 32 vCPUs (Intel Xeon).", "Together these used 2.7 vCPU-hours."]}}